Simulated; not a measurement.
{"formula": "C24H28O11S2", "space_group": "C2", "property": "orbital make-up of the electronic states", "method": {"name": "r²SCAN+rVV10, with Löwdin's projections of the states", "program": "our DFT code", "known_error": "In our tests on 61 crystals, our DFT code and VASP agreed within 0.05 eV on a centre and 1 point on a share nine times in ten, but another choice of orbitals often changes a share by 10 to 60% of itself, and typically moves a centre by 0.1 eV, or by 0.3 for an early metal's d and 0.7 for a metal's p."}, "notes": ["Our DFT code projects the states on free atoms' orbitals, made orthogonal by Löwdin's method, and our own script averages over energy, so counts and shares are approximate.", "A shell's centre is the mean energy of the middle 80% of its filled states, over all its element's atoms, and its marks are the means around their 10% and 90% points. Its count includes its share of the bonds, so a formally empty shell has one too.", "What a shell has below the lowest energy that is counted, as in the 2s bands of N, O and F, is left out, so its count can be short.", "Energies are from the valence-band top, and states are counted down to −12 eV. A shell may have gaps between its marks, so its centre is a mean and needn't be a level. Weight in a distant band can pull a mark far out, and the centre too.", "The shares of the highest filled and the lowest empty state are means over any states that are degenerate with them. Those within 0.3 eV can differ, since a flatter band nearby can outweigh that state.", "The rest of the states lies in shells that aren't named, such as most elements' outer s, or in no orbital, as between the atoms.", "The remaining notes are on the crystal's structure and ground state.", "In a crystal of molecules, the gap in r²SCAN+rVV10 was typically 35 to 45% narrower than by G₀W₀ in our tests."], "structure": {"cell": {"a": 15.325, "b": 5.551, "c": 14.696, "beta": 91.5}, "sites": [["C", "4c", 0.0477, 0, 0.0163], ["C", "4c", 0.0496, 0.7215, 0.1492], ["C", "4c", 0.0629, 0.7409, 0.048], ["C", "4c", 0.1005, 0.1275, 0.5506], ["C", "4c", 0.1512, 0.4748, 0.3232], ["C", "4c", 0.1711, 0.1879, 0.9528], ["C", "4c", 0.1634, 0.6907, 0.3701], ["C", "4c", 0.1858, 0.0783, 0.5987], ["C", "4c", 0.2129, 0.2484, 0.8649], ["C", "4c", 0.1992, 0.866, 0.6484], ["C", "4c", 0.2197, 0.3133, 0.3126], ["C", "4c", 0.245, 0.7408, 0.4084], ["H", "4c", -0.0139, 0.7899, 0.1684], ["H", "4c", 0.0516, -0.0053, 0.5685], ["H", "4c", 0.0601, 0.1343, 0.0691], ["H", "4c", 0.1087, 0.1235, 0.4768], ["H", "4c", 0.0761, 0.3064, 0.5672], ["H", "4c", 0.1005, 0.8199, 0.1869], ["H", "4c", 0.1281, 0.6779, 0.0309], ["H", "4c", 0.1092, 0.8145, 0.3763], ["H", "4c", 0.1456, 0.7407, 0.6557], ["H", "4c", 0.1644, 0.2656, 0.8096], ["H", "4c", 0.2505, 0.4135, 0.8739], ["H", "4c", 0.2091, 0.1471, 0.2752], ["H", "4c", 0.2448, 0.4069, 0.554], ["H", "4c", 0.2434, 0.6, 0.1518], ["O", "2a", 0, 0.5943, 0], ["O", "4c", 0.0159, 0.5572, 0.683], ["O", "4c", 0.0367, 0.1469, 0.2782], ["O", "4c", 0.0547, 0.4671, 0.1723], ["O", "4c", 0.0984, 0.0545, 0.9382], ["O", "4c", 0.1978, 0.2472, 0.0277], ["S", "4c", 0.0479, 0.403, 0.2771]], "relaxed_in": "r²SCAN+rVV10", "starting_structure": "a measured one from the Crystallography Open Database"}, "values": {"filled_shells": {"C 2p": {"electrons_per_atom": 2.8, "centre_eV": -4.33, "lower_mark_eV": -8.6, "upper_mark_eV": -0.9}, "H 1s": {"electrons_per_atom": 0.7, "centre_eV": -4.71, "lower_mark_eV": -9.1, "upper_mark_eV": -2.1}, "O 2p": {"electrons_per_atom": 4.6, "centre_eV": -3.35, "lower_mark_eV": -7.5, "upper_mark_eV": -0.8}, "S 3p": {"electrons_per_atom": 1.4, "centre_eV": -6.68, "lower_mark_eV": -9.6, "upper_mark_eV": -3.4}}, "shares_within_0.3_eV_of_the_valence_band_top_percent": {"C 2p": 57, "O 2p": 35, "H 1s": 7, "the rest": 2}, "shares_within_0.3_eV_of_the_conduction_band_bottom_percent": {"C 2p": 78, "O 2p": 6, "S 3p": 5, "H 1s": 4, "the rest": 7}, "shares_of_the_highest_filled_state_percent": {"O 2p": 68, "C 2p": 20, "H 1s": 8, "the rest": 3}, "shares_of_the_lowest_empty_state_percent": {"C 2p": 79, "O 2p": 5, "S 3p": 4, "H 1s": 4, "the rest": 7}}, "ground_state": {"method": "r²SCAN+rVV10", "program": "our DFT code", "energy_above_hull_meV_per_atom": 218, "magnetic_order": "none"}, "notes_on_the_results": {"notes": ["The remaining notes are on the crystal's structure and ground state.", "Its volume ends 7% smaller than in the measured structure from which it began. The calculation leaves out thermal and zero-point expansion."]}, "run_times": {"this_property": ["Our DFT code, r²SCAN+rVV10 single point with density of states (65 atoms, 75 k-points, 484-point k-mesh for the density of states): 3.5 min on 16 vCPUs (AMD EPYC)."]}}